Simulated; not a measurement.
{"formula": "SrPd3P", "space_group": "Cm", "property": "relaxed structure and formation energy", "method": {"name": "r²SCAN", "program": "dft", "known_error": "On compounds other than oxides and halides in our tests, it missed measured formation enthalpies by 0.06 eV per atom and volumes by 1.6% on average. Its competing phases and elements may have used any of our builds. Put on one zero, their energies agreed within 0.13 meV per atom in nine of ten, but about one magnetic run in fifty ended in another state."}, "notes": ["The hull is built from a list of measured and predicted phases of these elements, in the same method. Most of those were relaxed by a learned potential and then loosely by DFT, which in a few left the potential's cell as it was.", "In our tests the cohesive energies of 22 transition metals missed by 0.4 eV per atom on average, and a compound carries its elements' errors in proportion.", "The states at the Fermi level are averaged over about 0.1 eV.", "A label such as Sr1 counts that element's sites, in the structure's order.", "The formation energy is relative to fcc Sr (ferromagnetic in r²SCAN, unlike the real metal; the moments lower that metal by about 8 meV per Sr atom), fcc Pd (ferromagnetic in r²SCAN, unlike the real metal; the moments lower that metal by about 10 meV per Pd atom) and black P (measured enthalpies usually start from red P or else from white P, which lies higher)."], "values": {"formation_energy_eV_per_atom": -0.849, "energy_above_hull_meV_per_atom": 11, "cohesive_energy_eV_per_atom": 4.35, "band_gap_eV": 0.0, "states_at_fermi_level_per_eV_per_atom": 0.28, "unenhanced_sommerfeld_coefficient_mJ_per_K2_per_mol_of_atoms": 0.67, "density_g_per_cm3": 7.68, "volume_Å3_per_atom": 18.92, "magnetic_order": "none", "dimensions_of_bonding": 3, "is_polar": true, "nearest_neighbours_Å": {"Pd–P": 2.31, "Sr–Pd": 3.06}, "neighbours": {"Sr1": "12 Pd at 3.06 to 3.46 Å", "Sr2": "12 Pd at 3.06 to 3.43 Å and 2 P at 3.39 Å [2 more P at 3.53 Å]", "Pd1": "2 P at 2.35 Å (137° apart), 4 Pd (2 at 2.83 and 2 at 3.09 Å) and 4 Sr (2 at 3.06, 1 at 3.37 and 1 at 3.38 Å)", "Pd2": "2 P at 2.37 Å (141° apart), 6 Pd (2 at 2.81, 2 at 2.92 and 2 at 2.99 Å) and 4 Sr at 3.22 to 3.46 Å", "Pd3": "2 P at 2.31 and 2.54 Å (177° apart), 4 Pd (2 at 2.81, 1 at 2.83 and 1 at 2.86 Å) and 4 Sr at 3.14 to 3.24 Å", "Pd4": "2 P at 2.36 and 2.37 Å (139° apart), 5 Pd at 2.81 to 3.09 Å and 4 Sr at 3.18 to 3.40 Å", "P": "6 Pd at 2.31 to 2.54 Å and 3 Sr (1 at 3.39, 1 at 3.49 and 1 at 3.53 Å)"}, "lowest_mixture_of_other_formulas": [{"formula": "SrPd6P2", "space_group": "Pa-3", "share_of_atoms": 0.6, "formation_energy_eV_per_atom": -0.739, "structure_is_by_analogy": true}, {"formula": "SrPd2", "space_group": "Fd-3m", "share_of_atoms": 0.2, "formation_energy_eV_per_atom": -0.661, "structure_is_from": "the Materials Project"}, {"formula": "SrPdP", "space_group": "P6_3/mmc", "share_of_atoms": 0.2, "formation_energy_eV_per_atom": -1.117, "structure_is_by_analogy": true}], "energy_above_that_mixture_meV_per_atom": -50}, "structure": {"cell": {"a": 9.691, "b": 8.83, "c": 4.423, "beta": 90.47}, "sites": [["Sr", "2a", 0, 0, 0], ["Sr", "2a", 0.4813, 0, 0.0063], ["Pd", "2a", 0.2414, 0, 0.4513], ["Pd", "2a", 0.7418, 0, 0.5363], ["Pd", "4b", 0.0617, 0.2504, 0.5161], ["Pd", "4b", 0.2426, 0.2778, 0.0261], ["P", "4b", 0.3239, 0.247, 0.5283]], "relaxed_in": "r²SCAN", "before_relaxation": {"source": "a calculated one from the Alexandria database", "space_group": "Cm", "cell": {"a": 9.76, "b": 8.902, "c": 4.458, "beta": 90.53}, "sites": [["Sr", "2a", 0, 0, 0], ["Sr", "2a", 0.4795, 0, 0.0068], ["Pd", "2a", 0.2391, 0, 0.4605], ["Pd", "2a", 0.7404, 0, 0.5329], ["Pd", "4b", 0.0587, 0.2507, 0.515], ["Pd", "4b", 0.2416, 0.2789, 0.0254], ["P", "4b", 0.3212, 0.2468, 0.5278]]}}, "notes_on_the_results": {"notes": ["DFT reaches this structure both by itself and after a learned potential has taken the relaxation's first steps. No distortion of lower symmetry was looked for, except any that an order of spins or orbitals brings, so the crystal may be unstable against one.", "The crystal lies 11 meV per atom above another structure of this formula, one from OQMD in space group I4_1md. That structure has a formation energy of −0.860 eV per atom and 18.9 Å³ per atom, and is listed with 40 atoms in its primitive cell. On its own mesh of k-points, that structure's gap is zero in r²SCAN.", "No lower state came from starting with parallel spins.", "Its electrons could fill whole bands, but these overlap the next by at least 1.04 eV."]}, "run_times": {"relaxation_and_ground_state": ["The learned potential PET-MAD, first guess at the structure, which DFT may not use (10 atoms): 11 s on 4 vCPUs (Intel Xeon).", "r²SCAN single point, 3 runs (10 atoms): from 14 s (160 k-points, light settings) to 27 s (54 k-points, spin-polarised) on 4 vCPUs (AMD EPYC), summing to 65 s.", "r²SCAN single point, 3 runs (10 atoms): from 7 s (160 k-points, spin-polarised, light settings) to 30 s (512 k-points) on 16 vCPUs, summing to 49 s.", "r²SCAN relaxation, 2 runs (10 atoms): 6 s (72 k-points, 4 steps) and 30 s (224 k-points, 9 steps) on 16 vCPUs (AMD EPYC).", "r²SCAN single point with band energies (10 atoms, 252 k-points, bands at 326 k-points): 23 s on 16 vCPUs (AMD EPYC).", "Together these used 34 vCPU-minutes."]}}